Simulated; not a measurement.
{"material": "amorphous Hf₆₇Al₂₅Zr₈ oxynitride with 48% N", "family": "amorphous high-κ oxides", "design": {"base": "Hf", "second": "Zr", "second_percent": 8, "third": "Al", "third_percent": 25, "fourth": null, "fourth_percent": 0, "nitrogen": 48}, "nominal_atomic_percent": {"Al": 9.95, "Hf": 26.67, "N": 28.89, "O": 31.3, "Zr": 3.18}, "method": "One cell of this glass, which learned potentials quenched from the melt and DFT then relaxed. One cell's values scatter about the glass's. Springs kept the hot anions from pairing. So fast a quench leaves more disorder than a real glass has, and the composition may really crystallise or unmix. VASP then calculated the cells in r²SCAN+rVV10 at one k-point, without spin. A cell counts as relaxed if no force is over 0.15 eV/Å. A learned potential proposes how the ions follow a strain or a field, and directions in which it slides are pinned. That can leave one cell's modulus a fifth too high. The moduli are Voigt's averages, an upper bound. Neighbours are counted within 1.32 times the cation's usual distance to its three nearest anions, and their means are over the cations. The mean bond length averages each kind of bond's median. The formation energy is from the elements' crystals and molecules, whose runs had their own cutoff and k-meshes, with no correction. The electrons' responses are plain r²SCAN's. The spectrum is of independent electrons on a finer mesh, with the empty bands raised by HSE06's shift. Tauc's line is fitted where α is 30,000 to 200,000 per cm, and no gap is given where it ends well below the cells' lowest transitions. The index is at 633 nm, from ε∞ in a finite field, with that spectrum's dispersion.", "check_against_measurements": {"summary": "Against measurements on dense films and bulk glasses of oxides and oxynitrides, this method's mean error, and its root-mean-square error in a change, were: density 1% low and 5% (45 cases); Young's modulus 18% low and 21% (29 cases); index 1% high and 3% (34 cases); dielectric constant κ 3% low and 37% (76 cases); Tauc gap 13% low and 23% (31 cases, and 1 with no value). Over amorphous materials of all sorts, they were 1% high and 2% for 50 bond lengths, and 1% high and 13% for 53 coordination numbers. No formation energy or thermal conductivity was compared.", "properties": {"density": {"bar": "met", "least_change_taken_as_resolved": "12%"}, "Young's modulus": {"bar": "missed, with an error in a change of 21% (23% among films), against a bar of 11% and 64% for predicting no change", "least_change_taken_as_resolved": "26%"}, "refractive index": {"bar": "missed, with an error in a change of 4.1% among films, against a bar of 3.5% and 19% for predicting no change", "least_change_taken_as_resolved": "7%"}, "dielectric constant κ": {"bar": "missed, with an error in a change of 37% (45% among films), against a bar of 15% and 90% for predicting no change", "least_change_taken_as_resolved": "57%"}, "Tauc gap": {"bar": "missed, with an error in a change of 23%, against a bar of 9% and 39% for predicting no change", "least_change_taken_as_resolved": "26%"}, "mean bond length": {"bar": "missed, with an error in a change of 2.7% among films, against a bar of 2% and 22% for predicting no change", "least_change_taken_as_resolved": "4%"}, "mean coordination number": {"bar": "missed, with an error in a change of 13% (15% among films), against a bar of 10% and 69% for predicting no change", "least_change_taken_as_resolved": "17%"}}}, "atoms_in_the_cell": {"Al": 10, "Hf": 28, "N": 30, "O": 32, "Zr": 3}, "density_g_per_cm3": 8.352, "youngs_modulus_gpa": 164.685, "mean_coordination": 5.585, "mean_bond_length_angstrom": 2.078, "formation_energy_ev_per_atom": -2.599, "static_dielectric_constant": 21.736, "refractive_index": 2.366, "tauc_gap_ev": 3.285, "bulk_modulus_gpa": 156.72, "shear_modulus_gpa": 62.152, "electronic_dielectric_constant": 5.286, "hse06_gap_between_levels_at_gamma_ev": 3.614, "failures": [], "structure_from_the_learned_potential": {"cubic_cell_side_angstrom": 10.886, "positions_angstrom": {"Al": [[8.531, 8.669, 2.14], [5.054, 3.819, 1.391], [3.453, 6.375, 6.437], [3.631, 4.51, 9.711], [5.88, 6.811, 1.165], [7.309, 10.592, 8.138], [8.568, 3.061, 3.588], [3.868, 2.48, 7.624], [4.546, 0.121, 10.41], [7.915, 5.796, 4.962]], "Hf": [[8.767, 2.805, 6.747], [9.889, 0.915, 1.403], [10.474, 6.477, 10.749], [1.691, 1.629, 9.938], [6.659, 2.416, 9.62], [7.598, 5.587, 10.33], [5.597, 9.107, 2.801], [3.829, 3.013, 4.6], [9.602, 5.499, 2.541], [2.729, 6.498, 0.922], [3.461, 0.733, 2.357], [1.549, 6.991, 8.391], [3.038, 10.265, 7.783], [6.537, 8.353, 6.217], [10.597, 0.163, 7.599], [5.79, 0.778, 5.335], [0.509, 9.311, 2.66], [4.72, 7.763, 8.973], [9.762, 3.383, 10.1], [1.079, 3.478, 2.076], [9.144, 5.896, 7.688], [9.546, 9.248, 10.346], [4.68, 6.193, 3.868], [5.791, 4.471, 6.927], [2.814, 9.046, 5.028], [1.099, 3.679, 7.353], [1.871, 9.559, 10.666], [1.146, 1.099, 4.752]], "N": [[10.644, 0.386, 3.294], [10.294, 1.511, 5.952], [4.322, 7.072, 2.04], [9.183, 4.905, 0.567], [8.854, 7.026, 9.583], [2.39, 2.537, 6.246], [9.069, 10.309, 8.737], [8.39, 10.198, 0.99], [0.617, 8.072, 9.841], [5.048, 3.751, 8.755], [7.716, 4.571, 6.321], [3.779, 9.437, 9.633], [5.665, 2.298, 0.584], [0.34, 2.428, 0.483], [3.177, 6.348, 9.764], [2.843, 0.657, 0.348], [6.972, 7.788, 2.178], [5.056, 10.403, 1.344], [2.909, 8.108, 7.262], [2.257, 2.342, 3.308], [8.253, 7.274, 6.422], [8.074, 4.186, 8.953], [10.316, 3.638, 3.128], [1.319, 10.784, 8.886], [9.961, 7.623, 1.54], [7.235, 10.31, 6.146], [0.154, 10.28, 0.661], [2.395, 10.295, 3.449], [4.878, 1.484, 3.656], [5.187, 2.535, 6.263]], "O": [[3.803, 1.083, 8.7], [6.231, 0.369, 9.622], [1.971, 8.307, 1.413], [10.22, 4.336, 6.724], [7.884, 4.69, 3.434], [6.235, 5.08, 0.976], [2.439, 3.328, 8.993], [4.228, 10.585, 6.136], [6.907, 10.526, 3.482], [3.064, 6.923, 4.786], [10.836, 7.006, 7.117], [1.615, 10.475, 6.154], [0.944, 8.282, 4.407], [8.266, 1.765, 2.473], [9.287, 9.073, 3.723], [10.741, 2.292, 8.53], [4.273, 4.911, 5.564], [4.902, 8.632, 4.645], [9.93, 9.833, 6.097], [7.912, 2.071, 4.978], [6.023, 7.071, 10.313], [0.15, 5.11, 9.185], [8.455, 1.988, 10.697], [1.017, 5.492, 1.51], [4.596, 4.301, 3.078], [6.356, 6.582, 4.803], [3.491, 4.339, 0.619], [7.571, 1.617, 7.869], [2.209, 5.375, 7.203], [5.108, 6.529, 7.276], [9.522, 6.361, 4.336], [6.207, 8.93, 8.116]], "Zr": [[10.097, 7.954, 5.48], [6.783, 0.725, 1.487], [8.885, 0.065, 4.714]]}}, "structure_relaxed_by_dft": {"cubic_cell_side_angstrom": 10.877, "positions_angstrom": {"Al": [[8.515, 8.646, 2.15], [5.053, 3.835, 1.396], [3.457, 6.377, 6.418], [3.624, 4.513, 9.703], [5.855, 6.846, 1.155], [7.289, 10.582, 8.12], [8.572, 3.044, 3.589], [3.859, 2.506, 7.607], [4.542, 0.09, 10.406], [7.927, 5.768, 4.95]], "Hf": [[8.766, 2.804, 6.763], [9.905, 0.909, 1.4], [10.491, 6.471, 10.74], [1.726, 1.621, 9.91], [6.649, 2.419, 9.612], [7.591, 5.579, 10.337], [5.568, 9.126, 2.81], [3.838, 3.027, 4.592], [9.645, 5.494, 2.543], [2.734, 6.456, 0.938], [3.45, 0.75, 2.345], [1.549, 6.991, 8.367], [3.033, 10.272, 7.764], [6.52, 8.331, 6.209], [10.592, 0.168, 7.595], [5.808, 0.802, 5.328], [0.497, 9.258, 2.657], [4.724, 7.773, 8.961], [9.759, 3.358, 10.102], [1.096, 3.456, 2.065], [9.139, 5.898, 7.679], [9.5, 9.222, 10.323], [4.696, 6.209, 3.865], [5.793, 4.493, 6.912], [2.813, 9.032, 5.026], [1.104, 3.694, 7.356], [1.851, 9.525, 10.655], [1.142, 1.106, 4.75]], "N": [[10.657, 0.347, 3.286], [10.264, 1.499, 5.922], [4.302, 7.097, 2.039], [9.182, 4.902, 0.564], [8.839, 7.03, 9.598], [2.375, 2.536, 6.235], [9.057, 10.307, 8.726], [8.381, 10.179, 0.995], [0.584, 8.069, 9.791], [5.041, 3.767, 8.739], [7.729, 4.571, 6.331], [3.763, 9.435, 9.614], [5.684, 2.322, 0.589], [0.343, 2.407, 0.473], [3.164, 6.351, 9.766], [2.851, 0.644, 0.338], [6.939, 7.799, 2.201], [5.065, 10.413, 1.334], [2.926, 8.109, 7.247], [2.269, 2.327, 3.309], [8.25, 7.271, 6.425], [8.067, 4.169, 8.962], [10.333, 3.589, 3.139], [1.309, 10.773, 8.876], [9.96, 7.595, 1.58], [7.24, 10.295, 6.135], [0.148, 10.247, 0.66], [2.429, 10.255, 3.42], [4.895, 1.503, 3.64], [5.18, 2.554, 6.254]], "O": [[3.752, 1.11, 8.682], [6.199, 0.377, 9.602], [1.931, 8.251, 1.386], [10.216, 4.337, 6.735], [7.907, 4.672, 3.43], [6.207, 5.117, 0.983], [2.425, 3.351, 8.987], [4.228, 10.589, 6.116], [6.884, 10.525, 3.497], [3.061, 6.918, 4.769], [10.826, 6.988, 7.105], [1.607, 10.475, 6.144], [0.945, 8.282, 4.417], [8.285, 1.72, 2.511], [9.274, 9.062, 3.723], [10.72, 2.286, 8.508], [4.271, 4.915, 5.554], [4.909, 8.586, 4.661], [9.917, 9.826, 6.106], [7.891, 2.077, 4.988], [6.027, 7.096, 10.301], [0.163, 5.099, 9.2], [8.45, 1.966, 10.71], [0.984, 5.474, 1.541], [4.566, 4.318, 3.069], [6.372, 6.549, 4.822], [3.466, 4.326, 0.626], [7.556, 1.607, 7.863], [2.217, 5.377, 7.189], [5.118, 6.55, 7.258], [9.509, 6.364, 4.326], [6.2, 8.941, 8.107]], "Zr": [[10.076, 7.955, 5.479], [6.793, 0.735, 1.48], [8.878, 0.066, 4.704]]}}, "run_times": ["melt and quench on the learned potential PET-MAD-S 1.6 (with VASP's single points, to correct its pressure), 6 runs (98 to 103 atoms): 5,243 to 11,528 s each on 4 vCPUs (AMD EPYC).", "r²SCAN+rVV10 relaxation in VASP, 6 runs (98 to 103 atoms): 365 to 962 s each on 16 vCPUs (AMD EPYC, Intel Xeon).", "r²SCAN response to a field in VASP, 4 runs (98 to 103 atoms): 1,113 to 2,957 s each on 16 vCPUs (AMD EPYC).", "r²SCAN+rVV10 force constants in VASP, 4 runs (98 to 103 atoms): 361 to 891 s each on 16 vCPUs (AMD EPYC, Intel Xeon).", "r²SCAN+rVV10 elastic constants in VASP, 6 runs (98 to 103 atoms): 887 to 3,402 s each on 16 vCPUs (AMD EPYC, Intel Xeon).", "HSE06 levels in VASP, 4 runs (98 to 103 atoms): 156 to 285 s each on 16 vCPUs (AMD EPYC).", "r²SCAN optical spectrum in VASP, 4 runs (98 to 103 atoms): 401 to 883 s each on 16 vCPUs (AMD EPYC, Intel Xeon)."]}